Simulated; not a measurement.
{"kind": "the pinning of a ferroelectric domain wall by a point defect", "material": "AlN", "phase": "wurtzite (P6₃mc), whose non-polar parent has flat hexagonal layers. That phase is assumed, and needn't be the stable one, nor switch in practice", "condition": "on its own relaxed lattice", "wall": "180° wall on (10-10), the zigzag inversion boundary IDB*", "defect": "a proton bound to N, with a charge of +1", "site": "at (0.667, 0.333, 0) of the non-polar parent's cell", "method": "Plane-wave PAW DFT at 0 K, with no applied field and no zero-point energy, in our DFT code, whose builds are named with the runs below. The main method is r²SCAN+rVV10, on whose forces the structures were relaxed. The periodic cell has 216 sites and two walls, and is 24 Å long. Its vectors are held at the clean cell's, midway through a step. The defect repeats every 9.3 Å along the wall, one to 93 Å², and every energy is for that area. A uniform background balances its charge, with no correction. Its images make a charged sheet, whose field can attract a wall that is more polarisable than a domain. One wall was put at 4 places, 2.7 Å apart. At each, the defect began on its own site, wherever the switching had carried that, and its diffusion wasn't searched. Deep in a domain the defect lies 7.2 Å or more from either wall. Each time DFT relaxed it, the learned potential PET-MAD then relaxed 11 shaken copies, and DFT tried the lowest other forms that it found, and those from the wall's other places, if any. A wall's stated distance leaves out any slide or lean of under a fifth of a step. At its lowest place, the host's moves and any empty site count from a clean cell whose wall lies only about there, which can shift them by 0.1 Å or more. A climbing elastic band joins each place to the next. It began on the clean wall's path, and on another too where PET-MAD found a lower one from other orders of the moving rows. The wall was held flat, so that all the rows of atoms in one plane reverse together, and PET-MAD proposed the band's steps. A wall that moves row by row meets lower barriers. The values in r²SCAN, PBEsol, LDA and HSE06 are single points on the main method's structures, stretched to each one's own lattice, which tend to agree better than separate relaxations would. Our DFT code's energies are on a shifted 2×2×1 k-mesh, at a cutoff of 540 eV (510 in HSE06). Its search for lower electronic states was on for each of those points, which were closed shells, without spin.", "numerical_checks": "For 55 cases in AlN, GaN and ZnO, a cell of 1.5 or 2 times the area, with longer columns, changed 54 bindings by 0.012 eV on average (7% of their mean size, and 0.15 eV at most, though some under 0.04 eV rose by half or more), and one by 0.22 eV, or 46% (GaN's N vacancy with a charge of +3, which took another form in the wider cell). But the barrier through the defect, less the clean wall's, fell in 46 of the 47 that have one, on average by about 100% of its mean size, and in nine enough to change its sign. For three defects in PbTiO₃, at 2.25 times the area, those two changes were 27% and 87%. For six at HfO₂'s Pbca wall, at twice the area, they were 7% and 104%, and for a charged vacancy the second changed sign. At another of HfO₂'s (010) walls three bindings fell by 8 to 38%, most for a charged vacancy that had held the wall partway through a step. So barriers, and such bindings, hold only for the cell that is named. Other walls of fluorites, and the niobates, hadn't been compared so. In 16 cases VASP's bindings on the same structures differed by 4% on average. Three times as many shaken copies changed none of 15 defects in AlN, HfO₂ and PbTiO₃ by over 1 meV, but shakes can miss a lower form altogether. Only fluorites can have had such starts, and the method says if they did. ", "series": ["The 180° wall on (10-10), the zigzag inversion boundary IDB*, in AlN, on its own relaxed lattice, with a defect at (0.667, 0.333, 0) of the non-polar parent's cell, in a supercell of 216 sites, changing the defect", "The 180° wall on (10-10), the zigzag inversion boundary IDB*, in AlN, with a proton bound to N, with a charge of +1, at (0.667, 0.333, 0) of the non-polar parent's cell, changing the cell's width"], "lab_check": "No measured barrier or binding energy was found, nor any directly measured wall energy, so those are unchecked. The main method met five of six marks on walls' structure and gap, which were set beforehand. At GaN's (10-10) wall one domain's Ga layers lie 7.5 pm along c from the other's N layers, against a measured 8 ± 1 (7% less), and the wall expands by 4.7 pm, against 0 ± 4, which is the miss (1.7% of the planes' spacing; Labat et al., doi:10.1021/acsnano.5b03857). That plane is lower than (11-20), as is seen. The gap there is unchanged within 0.4%, where luminescence suggests a fall of 0.55% (arXiv:1607.04036). That met its mark only barely, so small changes of a gap shouldn't be trusted. In GaN with 31% Sc, the steps between facing columns are 2% larger for the metals, and 15% smaller for N, than those imaged in a film that its authors modelled at that share (arXiv:2312.08645).", "frame": "The wall lies in the xy plane, with the domain A above it and B below, and a step moves it upwards, so that B grows. From the non-polar parent, A's cations are shifted against its anions towards +x, and B's towards −x, and at a 90° wall both towards +z as well. A row is a line of atoms along x.", "meanings": "The binding energy is how far the lowest of the wall's places lies below the defect deep in the domain that it prefers. It's about zero or negative for a defect that repels the wall. The highest climb is the largest rise from any place to a later one as the wall passes, where steps beyond those calculated are taken to have the clean barrier.", "binding_energy_eV": {"r²SCAN+rVV10": 0.552, "r²SCAN": 0.525, "PBEsol": 0.548, "LDA": 0.573, "HSE06": 0.538}, "energy_deep_in_B_less_that_deep_in_A_eV": {"r²SCAN+rVV10": 0.0, "r²SCAN": 0.0, "PBEsol": 0.0, "LDA": 0.0, "HSE06": 0.0}, "clean_wall's_barrier_eV": {"r²SCAN+rVV10": 3.109, "r²SCAN": 3.11, "PBEsol": 2.868, "LDA": 2.976, "HSE06": 3.071}, "barrier_of_the_step_through_the_defect_upwards_and_downwards_eV": {"r²SCAN+rVV10": [2.502, 3.247], "r²SCAN": [2.515, 3.261], "PBEsol": [2.252, 2.959], "LDA": [2.325, 3.028], "HSE06": [2.473, 3.23]}, "highest_climb_to_pass_the_defect_upwards_and_downwards_eV": {"r²SCAN+rVV10": [3.734, 3.693], "r²SCAN": [3.708, 3.667], "PBEsol": [3.469, 3.449], "LDA": [3.604, 3.583], "HSE06": [3.667, 3.642]}, "agreement": "The methods agree on the sign of the defect's binding energy to the wall, and span 8% of the largest value. The methods agree on the sign of the barrier of the step through the defect, as the mean of its two directions, less the clean wall's, and span 27% of the largest value. The methods agree on the sign of the highest climb to pass the defect, in the harder direction, less the clean wall's barrier, and span 5% of the largest value.", "as_the_wall_passes": {"states": ["defect deep in A", "wall 4.5 Å below the proton's anion", "top of band 1", "wall 1.8 Å below the proton's anion", "top of band 2", "wall 0.9 Å above the proton's anion", "top of band 3", "wall 3.6 Å above the proton's anion", "defect deep in B"], "energies_eV": {"r²SCAN+rVV10": [0.0, 0.014, 3.141, 0.193, 2.695, -0.552, 3.182, -0.037, 0.0], "r²SCAN": [0.0, 0.013, 3.142, 0.221, 2.736, -0.525, 3.182, -0.037, 0.0], "PBEsol": [0.0, 0.013, 2.902, 0.159, 2.411, -0.548, 2.921, -0.03, 0.0], "LDA": [0.0, 0.013, 3.01, 0.13, 2.455, -0.573, 3.031, -0.03, 0.0], "HSE06": [0.0, 0.013, 3.104, 0.218, 2.692, -0.538, 3.129, -0.035, 0.0]}}, "in_r²SCAN+rVV10": {"clean_wall_energy_mJ_per_m2": 257, "single_domain": {"lattice_Å": {"a": 3.104, "c": 4.973}, "change_of_polarisation_as_the_wall_passes_by_Berry_phases_µC_per_cm2": 269.7}, "deep_in_A": {"a proton bound to N": {"distances_to_the_nearest_counter_ions_Å": [1.01, 2.54], "Bader_charge": 0.23}, "furthest_move_of_a_host_atom": "Al, by 0.82 Å"}, "deep_in_B": {"a proton bound to N": {"distances_to_the_nearest_counter_ions_Å": [1.01, 2.54], "Bader_charge": 0.23}, "furthest_move_of_a_host_atom": "Al, by 0.81 Å"}, "at_the_lowest_of_the_wall's_places": {"a proton bound to N": {"distances_to_the_nearest_counter_ions_Å": [1.02, 2.41], "Bader_charge": 0.28}, "furthest_move_of_a_host_atom": "Al, by 0.82 Å"}}, "from_the_last_filled_level_to_the_first_empty_one_on_the_k-mesh_deep_in_A_deep_in_B_and_at_the_lowest_place_eV": {"about": "The charged sheet bends the bands across this cell, which can narrow these by 1 eV or more, and in a squat cell its images can widen them. So they're neither the crystal's gap nor a lone defect's level.", "r²SCAN+rVV10": [5.12, 5.12, 5.15], "HSE06": [5.9, 5.9, 5.92], "with_the_walls_and_no_defect": {"r²SCAN+rVV10": 5.5, "HSE06": 6.26}}, "structure_in_r²SCAN+rVV10": {"about": "The atoms within 3.9 Å of the defect at the lowest of the wall's places, in Å from it.", "atoms": ["H 0.000 0.000 0.000", "N -0.920 -0.001 0.445", "Al 1.981 -0.001 0.597", "Al -1.418 1.605 -0.422", "Al -1.417 -1.607 -0.422", "Al -0.578 -0.001 2.321", "N 1.795 1.557 -0.399", "N 1.795 -1.559 -0.399", "N 1.329 -0.001 2.324", "N -0.753 1.551 -2.177", "N -0.753 -1.553 -2.177", "Al 1.150 1.545 -2.190", "Al 1.150 -1.547 -2.190", "N -0.762 3.095 0.467", "N -0.762 -3.097 0.467", "Al 1.163 3.095 0.466", "Al 1.163 -3.097 0.466", "Al -1.329 -0.001 -3.098", "N 1.737 -0.001 -3.083", "N -3.300 1.551 -0.414", "N -3.300 -1.553 -0.414", "N -1.212 1.530 3.192", "N -1.212 -1.532 3.192", "Al -3.861 -0.001 0.454"]}, "notes_on_the_results": {"doubts": ["Deep in A the defect shifted 1 of the rows beside it by over a third of a reversal.", "Deep in B the defect shifted 1 of the rows beside it by over a third of a reversal."]}, "run_times": ["r²SCAN+rVV10 relaxation of the unit cell in our DFT code, with starts or steps proposed by the learned potential PET-MAD, and its Berry phases (4 atoms): 26 s on 8 vCPUs (AMD EPYC).", "r²SCAN+rVV10 relaxations and elastic bands of a clean wall in our DFT code, with starts or steps proposed by the learned potential PET-MAD (36 atoms): 259 s on 8 vCPUs (AMD EPYC).", "r²SCAN+rVV10 single points in our DFT code, with a search for lower electronic states, 3 runs (36 to 217 atoms): 39 to 474 s each on 8 vCPUs (AMD EPYC).", "r²SCAN+rVV10 relaxations and elastic bands of the clean wall in the defect's cell, in our DFT code, with starts or steps proposed by the learned potential PET-MAD (216 atoms): 1,138 s on 16 vCPUs (AMD EPYC).", "r²SCAN+rVV10 relaxations of the defect with the wall at one place, in our DFT code, with starts or steps proposed by the learned potential PET-MAD, 6 runs (217 atoms): 305 to 402 s each on 8 vCPUs (AMD EPYC).", "r²SCAN+rVV10 relaxations in our DFT code, where the defect's forms at the wall's places differed, from each other's (217 atoms): 911 s on 8 vCPUs (AMD EPYC).", "r²SCAN+rVV10 elastic bands of one step of the wall, in our DFT code, with starts or steps proposed by the learned potential PET-MAD, 3 runs (217 atoms): 1,736 to 2,942 s each on 8 vCPUs (AMD EPYC).", "r²SCAN relaxation of the unit cell in our DFT code, with starts or steps proposed by the learned potential PET-MAD, and its Berry phases (4 atoms): 22 s on 8 vCPUs (AMD EPYC).", "r²SCAN single points in our DFT code, with a search for lower electronic states, 2 runs (216 to 217 atoms): 166 to 309 s each on 8 vCPUs (AMD EPYC).", "PBEsol relaxation of the unit cell in our DFT code, with starts or steps proposed by the learned potential PET-MAD, and its Berry phases (4 atoms): 20 s on 8 vCPUs (AMD EPYC).", "PBEsol single points in our DFT code, with a search for lower electronic states, 2 runs (216 to 217 atoms): 149 to 210 s each on 8 vCPUs (AMD EPYC).", "LDA relaxation of the unit cell in our DFT code, with starts or steps proposed by the learned potential PET-MAD, and its Berry phases (4 atoms): 17 s on 8 vCPUs (AMD EPYC).", "LDA single points in our DFT code, with a search for lower electronic states, 2 runs (216 to 217 atoms): 111 to 229 s each on 8 vCPUs (AMD EPYC).", "HSE06 relaxation of the unit cell in our DFT code, with starts or steps proposed by the learned potential PET-MAD (4 atoms): 19 s on 8 vCPUs (AMD EPYC).", "HSE06 single points in our DFT code, with a search for lower electronic states, 2 runs (216 to 217 atoms): 57 to 93 s each on one H200."]}